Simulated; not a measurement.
{"formula": "VFe2Pd8", "space_group": "C2/m", "property": "plasma frequency and Fermi velocity", "method": {"name": "r²SCAN", "program": "The DFT code and BoltzTraP2 26.3.1", "known_error": "In our tests on 28 metals, its plasma frequencies missed the measured ones by 13% in the median and were mostly too high, most of all in the magnets Fe and FeSn, at 1.7 and 2.6 times the measured."}, "notes": ["BoltzTraP2 interpolated the bands from 2974 irreducible k-points. The sums over the Fermi surface are at 300 K, without spin–orbit coupling. The plasma frequency is Drude's, unscreened. All electrons are taken to have one mean free path λ, which isn't calculated. Correlations that make electrons heavier are left out.", "These are the figures of the magnetic order that is given, and can change much with that order.", "The remaining notes are on the crystal's structure and ground state.", "r²SCAN puts the magnetic metals Cr, Fe and Co too low in energy beside many of their compounds, so one that has been made can seem unstable, most of all where that element is among its competing phases.", "r²SCAN can give a metal moments that are too large, or that the real one lacks, and can choose the wrong order."], "structure": {"cell": {"a": 13.781, "b": 3.924, "c": 6.161, "beta": 107.28}, "sites": [["V", "2a", 0, 0, 0], ["Fe", "4i", 0.277, 0, 0.3507], ["Pd", "4i", 0.0992, 0, 0.4558], ["Pd", "4i", 0.1799, 0, 0.9175], ["Pd", "4i", 0.356, 0, 0.7993], ["Pd", "4i", 0.456, 0, 0.2675]], "relaxed_in": "r²SCAN", "starting_structure": "a calculated one from the Alexandria database"}, "values": {"plasma_frequency_eV": 3.35, "rms_fermi_velocity_1e5_m_per_s": 3.19, "resistivity_times_mean_free_path_1e-16_ohm_m2": 18.5, "lowest_plasma_frequency_eV": 3.09, "highest_plasma_frequency_eV": 3.72, "resistivity_times_mean_free_path_along_best_axis_1e-16_ohm_m2": 16.7, "resistivity_times_mean_free_path_along_worst_axis_1e-16_ohm_m2": 23.3, "spin_polarisation_of_current_percent": 47}, "ground_state": {"method": "r²SCAN", "program": "dft", "energy_above_hull_meV_per_atom": 19, "magnetic_order": "ferrimagnetic"}, "notes_on_the_results": {"notes": ["The plasma frequency is 3.72 eV at 2° from the normal to the bc plane, 3.23 along b and 3.09 at 2° from c, with a root mean square of 3.35.", "The resistivity times λ is 16.7 × 10⁻¹⁶ Ω m² along b, 16.8 at 5° from the normal to the bc plane and 23.3 at 5° from c, with a harmonic mean of 18.5.", "The mean plasma frequency is 2.87 eV for the majority spin and 1.73 eV for the minority spin, which add in squares. In these sums the two spins have 0.13 and 0.48 states per eV and atom, with root-mean-square velocities of 5.99 and 1.85 × 10⁵ m/s. With one relaxation time, the current's spin polarisation is 47%, in favour of the majority spin."]}, "run_times": {"this_property": ["r²SCAN single point with band energies, 17 runs (11 atoms, 600 k-points, spin-polarised): from 43 s (bands at 316 k-points) to 92 s (bands at 320 k-points) on 16 vCPUs (AMD EPYC), summing to 16 min.", "BoltzTraP2, band interpolation and Boltzmann transport, 4 runs (11 atoms, 15 bands): from 9 s (128 irreducible k-points) to 65 s (2,974 irreducible k-points) on 4 vCPUs (AMD EPYC), summing to 98 s.", "Together these used 4.4 vCPU-hours."]}}